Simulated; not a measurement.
{"formula": "Ca2GaMoO6", "space_group": "P2_1/c", "property": "orbital make-up of the electronic states", "method": {"name": "r²SCAN+U (U = 2.7 eV on Mo), with Löwdin's projections of the states", "program": "our DFT code", "known_error": "In our tests on eleven compounds of Cr to Ni, VASP's U, which acts on other orbitals than our DFT code's, gave the d states 1 to 9 points more of the valence edge, in one made the lowest empty state another band's, and moved the d states' centre up by up to 0.4 eV and the anion's p down by up to 0.6 in the five where those were compared, while another choice of orbitals often changes a share by 10 to 60% of itself."}, "notes": ["Our DFT code projects the states on free atoms' orbitals, made orthogonal by Löwdin's method, and our own script averages over energy, so counts and shares are approximate.", "A shell's centre is the mean energy of the middle 80% of its filled states, over all its element's atoms, and its marks are the means around their 10% and 90% points. Its count includes its share of the bonds, so a formally empty shell has one too.", "What a shell has below the lowest energy that is counted, as in the 2s bands of N, O and F, is left out, so its count can be short.", "Energies are from the valence-band top, and states are counted down to −12 eV, or −17 for Ga 4s. A shell may have gaps between its marks, so its centre is a mean and needn't be a level. Weight in a distant band can pull a mark far out, and the centre too.", "The U lowers the filled states of the shell that it acts on and raises the empty ones, so these figures depend on its size.", "The shares of the highest filled and the lowest empty state are means over any states that are degenerate with them. Those within 0.3 eV can differ, since a flatter band nearby can outweigh that state.", "The rest of the states lies in shells that aren't named, such as most elements' outer s, or in no orbital, as between the atoms. Most metals' empty p shells aren't projected on, so their neighbours' counts and shares take in part of that weight.", "The empty d shell of Ca is projected on for the shares, and not for the counts.", "The d shell of Ca is wide enough to take in part of the neighbours' states, so its weight in the filled states can be too high.", "The remaining notes are on the crystal's structure and ground state.", "The gap in r²SCAN+U may be too narrow, but a U on Mo or W can also open a gap in a crystal that is really a metal.", "r²SCAN+U can choose the wrong magnetic order, or give one to a crystal that really has none.", "A U can give moments to a compound with one d electron that really has none, as it does the metal SrVO₃, and VO₂, whose ions really pair."], "caution": "The crystal's structure or ground state is in some doubt; see the notes after the results.", "values": {"filled_shells": {"Ga 4s": {"electrons_per_atom": 0.5, "centre_eV": -7.6, "lower_mark_eV": -8.1, "upper_mark_eV": -5.3}, "Ga 4p": {"electrons_per_atom": 0.7, "centre_eV": -5.42, "lower_mark_eV": -6.5, "upper_mark_eV": -3.2}, "Mo 4d": {"electrons_per_atom": 3.5, "centre_eV": -4.96, "lower_mark_eV": -6.7, "upper_mark_eV": -0.9}, "O 2p": {"electrons_per_atom": 5.1, "centre_eV": -3.62, "lower_mark_eV": -6.2, "upper_mark_eV": -2.0}}, "shares_within_0.3_eV_of_the_valence_band_top_percent": {"Mo 4d": 47, "O 2p": 46, "Ca 3d": 3, "Ga 4p": 1, "the rest": 4}, "shares_within_0.3_eV_of_the_conduction_band_bottom_percent": {"Mo 4d": 64, "O 2p": 26, "Ca 3d": 3, "Ga 4p": 1, "Ga 4s": 1, "the rest": 4}, "shares_of_the_highest_filled_state_percent": {"O 2p": 49, "Mo 4d": 45, "Ca 3d": 2, "the rest": 3}, "shares_of_the_lowest_empty_state_percent": {"Mo 4d": 66, "O 2p": 22, "Ca 3d": 4, "Ga 4s": 3, "the rest": 5}, "other_spins_edge_below_the_valence_band_top_eV": 1.76, "other_spins_edge_above_the_conduction_band_bottom_eV": 0.56, "top_and_bottom_have_opposite_spins": false}, "structure": {"cell": {"a": 5.38, "b": 5.474, "c": 9.424, "beta": 125.3}, "sites": [["Ca", "4e", 0.2562, 0.0472, 0.7467], ["Ga", "2a", 0, 0, 0], ["Mo", "2d", 0.5, 0, 0.5], ["O", "4e", 0.1617, 0.0236, 0.2466], ["O", "4e", 0.2493, 0.7101, 0.0469], ["O", "4e", 0.3453, 0.2156, 0.0412]], "relaxed_in": "r²SCAN+U (U = 2.7 eV on Mo)", "starting_structure": "a calculated one from the Alexandria database"}, "ground_state": {"method": "r²SCAN+U", "program": "our DFT code", "energy_above_hull_meV_per_atom": 26, "magnetic_order": "ferromagnetic"}, "notes_on_the_results": {"notes": ["The remaining notes are on the crystal's structure and ground state.", "The electrons with a U may settle in several states, and this is the lowest that a search found in this cell."]}, "run_times": {"this_property": ["Our DFT code, r²SCAN+U single point with density of states, 2 runs (20 atoms, 100 k-points, 880-point k-mesh for the density of states, spin-polarised): 85 to 90 s each on 16 vCPUs (AMD EPYC).", "Of these, the runs added for the analysis of the shells (methods run: r²SCAN+U) used 24 vCPU-minutes.", "Of these, the runs added for the analysis of the band edges (methods run: r²SCAN+U) used 23 vCPU-minutes.", "A calculation may also rest on runs that weren't added for it."]}}